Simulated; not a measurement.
{"property": "capture of carriers at a defect's level", "host": "zinc-blende CdTe", "formula": "CdTe", "space_group": "F-43m", "defect": "Re on a site of Cd", "symbol": "Re_Cd", "level": "(+1/0)", "method": "Every value is calculated by DFT, and not measured, in our plane-wave PAW DFT code. Each is under its method's name: the screened hybrid HSE06; DD-r²SCAN, which is r²SCAN with a share of 1/ε∞ = 0.133 of unscreened exact exchange; the middle-range hybrid HISS; or plain r²SCAN, whose gap is too narrow. The cell has 216 sites, on r²SCAN's lattice, with one mean-value k-point and smooth cutoffs centred on 330 eV (HSE06 and HISS) and 540 eV (DD-r²SCAN and r²SCAN). The defect's runs and the band edges take large frozen cores for Cd and Te. Each charge's start came from a search of many sites, shapes and spins in r²SCAN and HSE06. HSE06 relaxed those starts. To find two states that a downhill path joins, one charge's structure is then given the other charge and relaxed. Each method relaxed both states at those spins, and followed each along the line through the minima, with closed shells kept unpolarised. Lower electronic states were searched for at both minima's structures, and not at the other points. The points take a looser SCF tolerance than the default, which moved a test's energy by under 0.2 meV. Where the carrier leaves its orbital on the defect, the difference of the two curves is extended as a straight line. Levels have Kumagai and Oba's correction (Phys. Rev. B 89, 195205), and count from that method's own band edges. The ions beyond the cell are added, as a second vibration that a point charge displaces, to the relaxation energies, Huang–Rhys factors, light, barriers and cross-sections. Cross-sections follow Alkauskas, Yan and Van de Walle (Phys. Rev. B 90, 075202), on each method's anharmonic curves. All take HSE06's electron–phonon coupling with the bands within 26 meV of the edge, uncorrected for the cell's charge, and a point charge's Sommerfeld factor at HSE06's harmonic mean mass. That analysis is by our own code. There is no spin–orbit coupling, dispersion term, vibrational entropy or narrowing of the gap by vibrations.", "lab_check": {"result": "This kind missed most of the marks that were set before it was compared with measurements. Only its levels passed. The figures are HSE06's, mostly for Si, Ge and GaN, and no gate oxide or silicon nitride was checked.", "levels": "Passed in HSE06 and DD-r²SCAN, and missed in the other two. 55 of 57 were found, and missed by 0.13 eV on average (10% of the gap), and by up to 0.67. DD-r²SCAN's missed by 0.13, HISS's by 0.18 and r²SCAN's by 0.28. Differences within a host missed by 0.14 eV, which is 90% of their mean size, though those over 0.2 eV had the right sign in 93% of pairs. The only three in oxides (Ga₂O₃ and ZnO) were all about 0.4 eV too shallow (34 to 71% of their depth). HSE06's gaps of GaN and AlN are 8% too narrow, and the other hybrids' 5 to 16% too wide. Oxides' gaps may be further off.", "relaxation_energies": "Missed. 20 were too large by 0.17 eV on average (53% of the measured mean), as an offset and not a factor, and the other hybrids' were larger still. In GaN about 0.07 eV of that comes from how the measured ones are defined. Changes within a host were good to 28%, and those over 0.1 eV had the right sign in 96% of pairs. Ten phonon energies were 37% too low, largely as they leave out the ions beyond the cell.", "light": "Missed. All 16 energies were too low, by 0.45 eV on average (17%; DD-r²SCAN's missed by 12% and HISS's by 11%) and by up to 1.3 in ZnO, though changes over 0.2 eV within a host all had the right sign. Ten widths in GaN were within 11% on average, but their order was unreliable.", "cross_sections": "Missed badly. 30 of 44 got a value. The 16 that release under three times their relaxation energy were off by a median factor of 10, and by up to 10⁵. The other 14 were off by a median factor of about 6,000, and by up to 10¹⁰ or more, nearly all too low, as were all 7 at attractive centres.", "barriers": "Missed. The cross-sections' own had a value for only 11, which missed by 0.02 eV on average, or as much as their size. Of the 16 classical barriers on the curves, 8 were under 0.1 eV, and the rest were 0.12 to 2.3 eV. So a high barrier or a small cross-section here doesn't show that the real capture is slow."}, "known_error": "A random sample, of 69 levels of 25 defects, was repeated in HSE06 in a cell about twice as large, at one k-point. In gaps over 2 eV the levels moved by 0.3% of the gap on average, the relaxation energies by 1.5% of their mean and the barriers by 5% of theirs. In narrower gaps those were 1.3%, 7% and 27%, the last mostly in a few cases. Cross-sections typically moved under twofold, but at worst by over 10⁵ (in Ge). By the later, fuller set of those repeats, about one in nine distances between the minima, and one in seven Huang–Rhys factors, moved by 10% or more. Searching 26 crossings in all coordinates changed their barriers by about 20% of their mean, and lowered 5 by over 0.1 eV. In a small cell, VASP's HSE06 repeated 172 sums of the two relaxation energies to 0.3% of their mean in the wider gaps, and to 0.5% in the narrower. In one more it ended in another electronic state, and was 55% higher. A barrier that rests on an extended curve is rough. Searching 47 defects again, with three times the random moves, found a state that was over 0.1 eV lower at 5 of their 154 stable charges (3%), all in oxides.", "definitions": "Q is the mass-weighted distance along the straight line from the higher charge's minimum (x = 0) to the lower's (x = 1). A charge's relaxation energy is its energy at the other's structure above its own minimum. Its phonon energy is from the cell's curvature along Q about that minimum, and its Huang–Rhys factor counts the phonons in its relaxation. A barrier on the curves is the least classical energy at which the two states meet, with the carrier at its band's edge. Tunnelling or a crossing off the line can make a real activation energy far lower, and a repulsive centre's field adds to it. Marcus's is (released − λ)²/4λ, for the mean relaxation energy λ, where the two are within twofold. A capture is inverted if it releases more than the final charge's relaxation energy. Light's energies are vertical ones, between the level and that band's edge. They're given where they lie in the gap and both charges keep the carrier on the defect, and don't show that it glows. A width is at half height, for a Gaussian. It takes one vibration along the line for all those in the cell, and so is narrower than they would give wherever soft and stiff ones both take part. A cross-section is for direct capture by many phonons alone, into one final structure, and is the coefficient over √(3kT/m), with the density-of-states mass. It leaves out capture through excited or hydrogen-like states, other vibrations, Auger capture and light, so a real one can be far larger. The carrier is taken to be in its band, though many oxides trap holes by themselves. A host's atom between the sites, with an empty site beside it, has sometimes just swung aside by about 1 Å, with its bonds whole. A small v is a vacancy.", "notes_with_values_in_HSE06_unless_they_name_another_method": ["Some of these results are doubtful; see the notes after them."], "band_gap_eV": {"HSE06": 1.51, "DD-r²SCAN": 1.8, "HISS": 1.85, "r²SCAN": 1.17}, "level_above_valence_band_eV": {"HSE06": 1.32, "DD-r²SCAN": 1.37, "HISS": 1.38, "r²SCAN": 1.09}, "distance_between_the_minima_u½Å": {"HSE06": 4.62, "DD-r²SCAN": 4.5, "HISS": 4.48, "r²SCAN": 4.31}, "longest_move_of_an_atom_Å": {"HSE06": 0.19, "DD-r²SCAN": 0.19, "HISS": 0.2, "r²SCAN": 0.18}, "part_of_each_relaxation_energy_from_ions_beyond_the_cell_eV": 0.04, "states": [{"charge": 1, "net_spin_μB": 0, "structure_in_HSE06": "One Re lies on a 4-fold site of Cd, with 4 Te at 2.60 Å.", "relaxation_energy_eV": {"HSE06": 0.24, "DD-r²SCAN": 0.26, "HISS": 0.27, "r²SCAN": 0.21}, "phonon_energy_meV": {"HSE06": 9, "DD-r²SCAN": 9, "HISS": 10, "r²SCAN": 9}, "Huang_Rhys_factor": {"HSE06": 25.0, "DD-r²SCAN": 25.0, "HISS": 26.0, "r²SCAN": 21.0}}, {"charge": 0, "net_spin_μB": 1, "structure_in_HSE06": "One Re lies on a 4-fold site of Cd, with 4 Te at 2.62 to 2.65 Å.", "relaxation_energy_eV": {"HSE06": 0.23, "DD-r²SCAN": 0.25, "HISS": 0.27, "r²SCAN": 0.19}, "phonon_energy_meV": {"HSE06": 9, "DD-r²SCAN": 9, "HISS": 10, "r²SCAN": 9}, "Huang_Rhys_factor": {"HSE06": 24.0, "DD-r²SCAN": 24.0, "HISS": 25.0, "r²SCAN": 20.0}}], "electron_capture": {"reaction": "Re_Cd(+1) + e⁻ → Re_Cd(0)", "centre": "attractive", "energy_released_eV": {"HSE06": 0.2, "DD-r²SCAN": 0.43, "HISS": 0.47, "r²SCAN": 0.08}, "barrier_rests_on_an_extended_curve_in": "DD-r²SCAN and HISS", "barrier_on_the_curves_eV": {"HSE06": 0.0, "DD-r²SCAN": 0.04, "HISS": 0.04, "r²SCAN": 0.02}, "Marcus's_barrier_eV": {"HSE06": 0.0, "DD-r²SCAN": 0.03, "HISS": 0.04, "r²SCAN": 0.02}, "emitted_light_eV": {"DD-r²SCAN": 0.19, "HISS": 0.2}, "its_width_at_0_K_eV": {"DD-r²SCAN": 0.12, "HISS": 0.13}, "absorbed_light_that_frees_the_carrier_eV": {"HSE06": 0.43, "DD-r²SCAN": 0.69, "HISS": 0.74, "r²SCAN": 0.28}, "doubts_on_the_cross_section": "The coupling along the line is very weak, as it is where symmetry forbids it, so other vibrations, or a band just past the edge, may carry the capture. An attractive centre often captures much faster through its hydrogen-like states.", "direct_multiphonon_cross_section_at_300_K_cm²": {"HSE06": 3.7e-16, "DD-r²SCAN": 2e-16, "HISS": 1.7e-16, "r²SCAN": 1.1e-16}, "its_range_among_the_hybrids_in_decades": 0.3, "in_HSE06": {"coupling_eV_per_u½Å": 0.0008, "coupling_taken_at": "Re_Cd(0)", "Sommerfeld_factor_at_300_K": 4.8, "coefficient_at_300_K_cm³_per_s": 1.4e-08, "cross_section_cm²": {"150 K": 9.6e-16, "450 K": 2.1e-16}, "its_activation_energy_near_300_K_eV": -0.04}}, "hole_capture": {"reaction": "Re_Cd(0) + h⁺ → Re_Cd(+1)", "centre": "neutral", "energy_released_eV": {"HSE06": 1.32, "DD-r²SCAN": 1.37, "HISS": 1.38, "r²SCAN": 1.09}, "barrier_on_the_curves_eV": {"HSE06": 1.35, "DD-r²SCAN": 1.15, "HISS": 1.13, "r²SCAN": 0.95}, "Marcus's_barrier_eV": {"HSE06": 1.25, "DD-r²SCAN": 1.24, "HISS": 1.14, "r²SCAN": 1.01}, "emitted_light_eV": {"HSE06": 1.08, "DD-r²SCAN": 1.11, "HISS": 1.11, "r²SCAN": 0.89}, "its_width_at_0_K_eV": {"HSE06": 0.12, "DD-r²SCAN": 0.13, "HISS": 0.13, "r²SCAN": 0.11}, "absorbed_light_that_frees_the_carrier_eV": {"DD-r²SCAN": 1.61, "HISS": 1.65}, "doubts_on_the_cross_section": "In HSE06 the capture releases over three times its relaxation energy, where one vibration gives far too little, and other routes usually take over.", "direct_multiphonon_cross_section_at_300_K_cm²": {"HSE06": "under 1e-24", "DD-r²SCAN": "under 1e-24", "HISS": "under 1e-24", "r²SCAN": "under 1e-24"}, "in_HSE06": {"coupling_eV_per_u½Å": 0.0043, "coupling_taken_at": "Re_Cd(+1)", "Sommerfeld_factor_at_300_K": 1.0}}, "agreement_between_methods": {"the_level_lies": {"in the gap's upper half": "HSE06, DD-r²SCAN, HISS and r²SCAN"}, "the_lower_barrier_on_the_curves_is": {"the electron's": "HSE06, DD-r²SCAN, HISS and r²SCAN"}, "the_electron's_capture_is": {"not inverted": "HSE06 and r²SCAN", "inverted": "DD-r²SCAN and HISS"}, "the_hole's_capture_is": {"inverted": "HSE06, DD-r²SCAN, HISS and r²SCAN"}, "range_of_λ_among_the_hybrids_as_percent_of_its_mean": 14}, "atoms_in_HSE06": {"orbital_that_takes_the_carrier": "By Löwdin's projections at x = 0.5 and one k-point, which can make like atoms differ, it has 55% on Re1 (mostly d) and 14% on Te4 (mostly p), and 3% on the half of the atoms that is furthest from the defect.", "bonds_and_near_distances_that_change_most_Å_from_+1_to_0": ["Te1–Cd2 2.927 → 2.864", "Te3–Cd1 2.927 → 2.866", "Te2–Cd3 2.926 → 2.866", "Cd7–Te4 2.928 → 2.868", "Te4–Cd6 2.928 → 2.870", "Te4–Cd5 2.928 → 2.870"], "columns": "atom | place at x = 0, in Å from the defect's middle | move to x = 1, in Å | moments at x = 0 and 1, in μB | Bader charges likewise", "nearest_atoms": ["Re1 | 0.00 0.00 0.00 | -0.07 0.08 -0.09 | 0.00 0.68 | 0.41 0.33", "Te1 | 1.50 -1.50 -1.50 | 0.02 -0.02 0.07 | 0.00 0.03 | -0.49 -0.50", "Te2 | -1.50 -1.50 1.50 | 0.07 0.00 0.00 | 0.00 0.04 | -0.49 -0.49", "Te3 | 1.50 1.50 1.50 | 0.01 -0.07 0.00 | 0.00 0.04 | -0.49 -0.49", "Te4 | -1.50 1.50 -1.50 | -0.12 0.11 -0.09 | 0.00 0.03 | -0.49 -0.58", "Cd1 | 3.26 -0.04 3.26 | -0.01 0.01 -0.01 | 0.00 0.03 | 0.62 0.61", "Cd2 | 3.26 -3.26 0.04 | 0.00 0.00 -0.01 | 0.00 0.03 | 0.62 0.61", "Cd3 | 0.04 -3.26 3.26 | -0.02 0.01 -0.02 | 0.00 0.03 | 0.62 0.61", "Cd4 | -0.04 -3.26 -3.26 | 0.05 0.05 0.06 | 0.00 0.00 | 0.62 0.61", "Cd5 | 0.04 3.26 -3.26 | -0.04 0.02 -0.02 | 0.00 0.00 | 0.62 0.62", "Cd6 | -3.26 -0.04 -3.26 | -0.03 0.04 -0.02 | 0.00 0.00 | 0.62 0.62", "Cd7 | -3.26 3.26 0.04 | -0.04 0.04 -0.03 | 0.00 0.00 | 0.62 0.61"]}, "curves_in_HSE06": {"columns": "x | Q in u½Å | the cell's energy in eV above its own minimum, of Re_Cd(+1) | of Re_Cd(0). Brackets mark a point that the curve leaves out, as one charge's electrons are changing their state there or before it, and a dash one that wasn't obtained.", "points": ["-3.85 | -17.78 | 2.585 | –", "-2.78 | -12.87 | 1.390 | –", "-1.80 | -8.31 | 0.592 | –", "-0.85 | -3.95 | 0.136 | (0.461)", "0.00 | 0.00 | 0.000 | 0.191", "0.25 | 1.16 | 0.012 | 0.109", "0.50 | 2.31 | 0.048 | 0.049", "0.75 | 3.47 | 0.109 | 0.012", "1.00 | 4.62 | 0.194 | 0.000", "1.84 | 8.50 | 0.668 | 0.146", "2.69 | 12.46 | 1.455 | 0.605", "3.57 | 16.48 | 2.580 | 1.398", "4.50 | 20.78 | 4.135 | 2.591"]}, "host_crystal": {"primitive_cell_Å": ["3.2787 -3.2787 0.0000", "-3.2787 0.0000 -3.2787", "3.2787 3.2787 0.0000"], "supercell_matrix": [[-3, -6, -3], [-3, 0, 3], [-3, 0, -3]], "nearest_image_Å": 19.7, "means_over_directions_in_r²SCAN": {"optical_permittivity": 7.52, "static_permittivity": 10.7, "mean_longitudinal_optical_phonon_meV": 20}, "masses_of_one_band_and_valley_in_HSE06": {"electron": {"density_of_states": 0.097, "harmonic_mean": 0.097}, "hole": {"density_of_states": 0.79, "harmonic_mean": 0.22}}}, "notes_on_the_results": {"notes_with_values_in_HSE06_unless_they_name_another_method": ["This Re_Cd(0) lies 0.57 eV above the lowest that was found at that charge, which has a net spin of 5 μB against this one's 1. The level between the two charges' lowest states is at 0.75 eV from the valence band's edge.", "At its own structure Re_Cd(0) has a lower electronic state than the one whose values are given: by 0.23 eV in HSE06 (net spin 5 μB), 0.34 eV in DD-r²SCAN (net spin 5 μB), 0.56 eV in HISS (net spin 5 μB) and 0.04 eV in r²SCAN (net spin 5 μB).", "At the other charge's structure Re_Cd(0) has a lower electronic state than the one whose values are given: by 0.24 eV in HSE06 (net spin 5 μB), 0.28 eV in DD-r²SCAN (net spin 5 μB) and 0.49 eV in HISS (net spin 5 μB).", "One carrier changes the net spin by only 1 μB, so no single capture joins the two charges' lowest states."]}, "run_times": ["HSE06 relaxation and search for lower electronic states in our DFT code, 4 runs (216 atoms): 72 to 222 s each on one H100.", "HSE06 in our DFT code: both charges' relaxations, the points of both curves, and the searches for lower electronic states (216 atoms): 932 s on one H100.", "HSE06 relaxation of the perfect supercell, and band edges in the primitive cell, in our DFT code (216 atoms): 21 s on one H100.", "HSE06 electron–phonon couplings with the band edges in our DFT code (216 atoms): 418 s on one H100.", "DD-r²SCAN in our DFT code: both charges' relaxations, the points of both curves, and the searches for lower electronic states (216 atoms): 3,445 s on one H100.", "DD-r²SCAN relaxation of the perfect supercell, and band edges in the primitive cell, in our DFT code (216 atoms): 25 s on one H100.", "HISS in our DFT code: both charges' relaxations, the points of both curves, and the searches for lower electronic states (216 atoms): 1,269 s on one H100.", "HISS relaxation of the perfect supercell, and band edges in the primitive cell, in our DFT code (216 atoms): 27 s on one H100.", "r²SCAN in our DFT code: both charges' relaxations, the points of both curves, and the searches for lower electronic states (216 atoms): 7,639 s on 32 vCPUs (AMD EPYC).", "r²SCAN relaxation of the perfect supercell, and band edges in the primitive cell, in our DFT code (216 atoms): 107 s on 32 vCPUs (Intel Xeon)."]}